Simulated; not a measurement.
{"formula": "Rb2KMg2Cl7", "space_group": "I4/mmm", "property": "electric field gradients and quadrupole couplings", "method": {"name": "r²SCAN+rVV10", "program": "dft", "known_error": "In our tests on 74 crystals, 83 quadrupole couplings of various elements lay typically 10% from the measured ones, and within 25% four times in five, though small ones can be far off."}, "notes": ["The gradients are for atoms at rest. Vzz is the tensor's principal value of largest size. A coupling is the size of eQVzz/h, for the isotope's tabulated quadrupole moment Q (Stone, IAEA, INDC(NDS)-0833, 2021). A site's number counts its element's sites in the structure's order.", "The remaining notes are on the crystal's structure and ground state.", "The gap of a halide in r²SCAN+rVV10 is typically 25 to 35% too narrow, by our tests."], "values": {"sites": {"Rb": {"Vzz_1e21_V_per_m2": -1.08, "asymmetry": 0.0, "isotope": "87Rb", "quadrupole_coupling_size_MHz": 3.48, "highest_NQR_line_MHz": 1.74}, "K": {"Vzz_1e21_V_per_m2": 0.168, "asymmetry": 0.0, "isotope": "39K", "quadrupole_coupling_size_MHz": 0.244, "highest_NQR_line_MHz": 0.122}, "Mg": {"Vzz_1e21_V_per_m2": -0.28, "asymmetry": 0.0, "isotope": "25Mg", "quadrupole_coupling_size_MHz": 1.36, "highest_NQR_line_MHz": 0.407}, "Cl1": {"Vzz_1e21_V_per_m2": 7.8, "asymmetry": 0.0, "Vzz_axis": "along c (towards a neighbouring Mg)", "isotope": "35Cl", "quadrupole_coupling_size_MHz": 15.4, "highest_NQR_line_MHz": 7.7}, "Cl2": {"Vzz_1e21_V_per_m2": 4.21, "asymmetry": 0.0, "Vzz_axis": "along c (towards a neighbouring Mg)", "isotope": "35Cl", "quadrupole_coupling_size_MHz": 8.32, "highest_NQR_line_MHz": 4.16}, "Cl3": {"Vzz_1e21_V_per_m2": 7.54, "asymmetry": 0.08, "Vzz_axis": "at right angles to c (towards a neighbouring Mg)", "isotope": "35Cl", "quadrupole_coupling_size_MHz": 14.9, "highest_NQR_line_MHz": 7.46}}}, "structure": {"cell": {"a": 4.947, "c": 25.855}, "sites": [["Rb", "4e", 0, 0, 0.1821], ["K", "2a", 0, 0, 0], ["Mg", "4e", 0, 0, 0.403], ["Cl", "2b", 0, 0, 0.5], ["Cl", "4e", 0, 0, 0.3075], ["Cl", "8g", 0, 0.5, 0.0931]], "relaxed_in": "r²SCAN+rVV10", "starting_structure": "a calculated one from the Alexandria database"}, "ground_state": {"method": "r²SCAN+rVV10", "program": "dft", "energy_above_hull_meV_per_atom": 10, "magnetic_order": "none"}, "notes_on_the_results": {"notes": ["By Löwdin's projections, Cl1's p orbital along the axis of Vzz holds 1.87 electrons, and the two across it 1.96 each on average; Cl2's p orbital along the axis of Vzz holds 1.89 electrons, and the two across it 1.95 each on average; Cl3's p orbital along the axis of Vzz holds 1.88 electrons, and the two across it 1.96 each on average. These counts move charge from anions to cations, so they compare only between sites with like neighbours, and to about 0.03 electron. In our tests an imbalance of under 0.2 electron followed the gradient poorly."]}, "run_times": {"this_property": ["r²SCAN+rVV10 single point with electric field gradients (12 atoms, 128 k-points): 12 s on 4 vCPUs (AMD EPYC).", "r²SCAN+rVV10 single point (12 atoms, 128 k-points): 15 s on 4 vCPUs (AMD EPYC).", "Together these used 1.8 vCPU-minutes."]}}